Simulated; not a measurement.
{"formula": "PNF2", "space_group": "Cmc2_1", "property": "point defect", "of": {"defect": "interstitial F"}, "method": {"name": "HSE06 supercell at one k-point, with the atoms held where r²SCAN+rVV10 left them after a search in PBEsol, and corrected for its size", "program": "VASP 6.6.1, with our DFT code for the band gap and the permittivities, and pydefect 0.10.1 for the correction", "known_error": "This sort of defect wasn't checked systematically, but donors' levels deeper than 0.1 eV were 0.3 eV from measured ones on average, and anion vacancies' 0.5 eV; it binds localised holes less deeply than our study in r²SCAN, by up to 2 eV in the widest gaps."}, "notes": ["Charges from +1 to −1 were calculated, in a supercell of 64 atoms whose images lie 9.8 Å apart. There, at one mean-value k-point, away from Γ, VASP relaxed nine defect structures with PBEsol, and then, with r²SCAN+rVV10, the best at each charge that the defect held. A relaxation stops, often at its first step in the second functional, once it is predicted to gain under 4 meV more in the first or 8 meV in the second, and that gain is counted. One that runs out of steps may have up to 50 meV left. The size correction (after Kumagai and Oba) uses a static permittivity of 2.6 to 4.9 by axis.", "Each charge's spin was chosen at a k-point that splits degenerate levels, and in PBEsol unless another came close there, so a higher one may be the true one. Only its likeliest places were calculated, so a lower one may have been missed. Only the nearest neighbours are listed, so longer bonds may be left out.", "The remaining notes are on the crystal's structure and ground state.", "The gap of a halide in r²SCAN+rVV10 is typically 25 to 35% too narrow, by our tests."], "caution": "Some of these results are doubtful; see the notes after them.", "structure": {"cell": {"a": 8.373, "b": 5.143, "c": 4.907}, "sites": [["P", "4a", 0, 0.144, 0], ["N", "4a", 0, 0.0999, 0.3135], ["F", "8b", 0.1399, 0.3279, 0.9304]], "relaxed_in": "r²SCAN+rVV10", "starting_structure": "a calculated one from the Materials Project"}, "values": {"host_band_gap_eV": 7.66, "stable_charges": [1, 0, -1], "transition_levels": [{"charges": "+1/0", "above_valence_band_eV": 1.4, "below_conduction_band_eV": 6.26}, {"charges": "0/-1", "above_valence_band_eV": 2.15, "below_conduction_band_eV": 5.51}]}, "ground_state": {"method": "r²SCAN+rVV10", "program": "our DFT code", "energy_above_hull_meV_per_atom": 0, "magnetic_order": "none"}, "notes_on_the_results": {"notes": ["VASP then ran HSE06 on three of the defect's structures and on the perfect cell, with the atoms held. Those are the states that were stable in r²SCAN or might become so, and the hybrid hasn't tested any other charge. The valence-band top is the perfect cell's highest level, moved by r²SCAN's step from its k-point to the true top, and the gap of 7.7 eV is HSE06's by our DFT code.", "As the Fermi level rises through the gap, the defect's charge goes from +1 to 0, then −1. (+1/0) lies 1.40 eV above the valence-band top and 6.26 eV below the conduction-band bottom. (0/−1) lies 2.15 eV above the valence-band top and 5.51 eV below the conduction-band bottom.", "Counting from the valence-band top, the study from r²SCAN+rVV10's energies, in the same gap, has (+1/0) unsettled at 0.16 eV; (0/−1) at 3.33 eV. That study's energy at a charge of 0 isn't plain r²SCAN's, whose self-interaction tends to spread a carrier. The trapped hole's energy is taken from its orbital, as calculated in the same structure without that carrier.", "At a charge of −1, it has 1 P at 1.58 Å, and 2 F atoms have moved 0.7 to 0.8 Å away from it. At a charge of 0, with one unpaired electron and 73% of the atoms' spin on one N, it has 1 P at 1.56 Å, and 2 F atoms have moved 0.8 to 0.9 Å away from it. At a charge of +1, it has 1 N at 1.41 Å.", "At a charge of +1, HSE06 leaves a force of 1.3 eV/Å, net of any in the perfect cell, on an atom, so that state might gain up to some tenths of an eV by relaxing. With self-interaction taken out, the study in r²SCAN traps a hole 3.33 eV from the valence-band top, at a charge of 0. Methods can differ by half an eV or more on such a carrier, even on one structure.", "In the study in r²SCAN, the last hole at a charge of +1 is bound hardly more deeply, if at all, than one that traps itself in the perfect crystal, which gains 0.67 eV with its self-interaction avoided. So it may belong or pass to the host, and that charge may not be stable. HSE06 often makes so wide a gap too narrow, by a few tenths of an eV or, in the widest, by over 2 eV, so levels may lie further from one edge or both than is given, and one just inside the true gap may be missed."]}, "run_times": {"this_property": ["Our DFT code, r²SCAN single point, 2 runs (8 atoms): 6 s (96 k-points) and 10 s (392 k-points) on 4 vCPUs (AMD EPYC).", "Our DFT code, r²SCAN single point with band energies, 2 runs (8 atoms, 96 k-points): 6 s (bands at 12 k-points) and 12 s (bands at 113 k-points) on 4 vCPUs (AMD EPYC).", "Our DFT code, HSE06 single point with band energies (8 atoms, 64 k-points, bands at 3 k-points): 26 s on 16 vCPUs (AMD EPYC).", "Our DFT code, r²SCAN single point with band energies (8 atoms, 180 k-points, bands at 4 k-points): 5 s on 4 vCPUs (AMD EPYC).", "Our DFT code, r²SCAN DFPT Γ-point phonons, permittivity and Born charges with their ground state (8 atoms, 96 k-points, further k-points of its own for the field's response): 13 s on 16 vCPUs (AMD EPYC).", "pydefect, finite-size charge corrections, 18 runs: 2 to 3 s each on 4 vCPUs, summing to 38 s.", "Its runs, timed or not, include those on the perfect crystal, and the semilocal search for the defect's structures."]}}